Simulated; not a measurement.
{"property": "capture of carriers at a defect's level", "host": "α-quartz SiO₂", "formula": "SiO2", "space_group": "P3_221", "defect": "an interstitial Na", "symbol": "Na_i", "level": "(0/-1)", "method": "Every value is calculated by DFT, and not measured, in our plane-wave PAW DFT code. Each is under its method's name: the screened hybrid HSE06; DD-r²SCAN, which is r²SCAN with a share of 1/ε∞ = 0.417 of unscreened exact exchange; the middle-range hybrid HISS; or plain r²SCAN, whose gap is too narrow. The cell has 144 sites, on r²SCAN's lattice, with one mean-value k-point and smooth cutoffs centred on 510 eV (HSE06 and HISS) and 540 eV (DD-r²SCAN and r²SCAN). Each charge's start came from a search of many sites, shapes and spins in r²SCAN and HSE06, on an earlier build. HSE06 relaxed those starts. To find two states that a downhill path joins, one charge's structure is then given the other charge and relaxed. Each method relaxed both states at those spins, and followed each along the line through the minima, with closed shells kept unpolarised. Lower electronic states were searched for at both minima's structures, and not at the other points. The points take a looser SCF tolerance than the default, which moved a test's energy by under 0.2 meV. Where the carrier leaves its orbital on the defect, the difference of the two curves is extended as a straight line. Levels have Kumagai and Oba's correction (Phys. Rev. B 89, 195205), and count from that method's own band edges. The ions beyond the cell are added, as a second vibration that a point charge displaces, to the relaxation energies, Huang–Rhys factors, light, barriers and cross-sections. Cross-sections follow Alkauskas, Yan and Van de Walle (Phys. Rev. B 90, 075202), on each method's anharmonic curves. All take HSE06's electron–phonon coupling with the bands within 26 meV of the edge, uncorrected for the cell's charge, and a point charge's Sommerfeld factor at HSE06's harmonic mean mass. That analysis is by our own code. There is no spin–orbit coupling, dispersion term, vibrational entropy or narrowing of the gap by vibrations.", "lab_check": {"result": "This kind missed most of the marks that were set before it was compared with measurements. Only its levels passed. The figures are HSE06's, mostly for Si, Ge and GaN, and no gate oxide or silicon nitride was checked.", "levels": "Passed in HSE06 and DD-r²SCAN, and missed in the other two. 55 of 57 were found, and missed by 0.13 eV on average (10% of the gap), and by up to 0.67. DD-r²SCAN's missed by 0.13, HISS's by 0.18 and r²SCAN's by 0.28. Differences within a host missed by 0.14 eV, which is 90% of their mean size, though those over 0.2 eV had the right sign in 93% of pairs. The only three in oxides (Ga₂O₃ and ZnO) were all about 0.4 eV too shallow (34 to 71% of their depth). HSE06's gaps of GaN and AlN are 8% too narrow, and the other hybrids' 5 to 16% too wide. Oxides' gaps may be further off.", "relaxation_energies": "Missed. 20 were too large by 0.17 eV on average (53% of the measured mean), as an offset and not a factor, and the other hybrids' were larger still. In GaN about 0.07 eV of that comes from how the measured ones are defined. Changes within a host were good to 28%, and those over 0.1 eV had the right sign in 96% of pairs. Ten phonon energies were 37% too low, largely as they leave out the ions beyond the cell.", "light": "Missed. All 16 energies were too low, by 0.45 eV on average (17%; DD-r²SCAN's missed by 12% and HISS's by 11%) and by up to 1.3 in ZnO, though changes over 0.2 eV within a host all had the right sign. Ten widths in GaN were within 11% on average, but their order was unreliable.", "cross_sections": "Missed badly. 30 of 44 got a value. The 16 that release under three times their relaxation energy were off by a median factor of 10, and by up to 10⁵. The other 14 were off by a median factor of about 6,000, and by up to 10¹⁰ or more, nearly all too low, as were all 7 at attractive centres.", "barriers": "Missed. The cross-sections' own had a value for only 11, which missed by 0.02 eV on average, or as much as their size. Of the 16 classical barriers on the curves, 8 were under 0.1 eV, and the rest were 0.12 to 2.3 eV. So a high barrier or a small cross-section here doesn't show that the real capture is slow."}, "known_error": "A random sample, of 69 levels of 25 defects, was repeated in HSE06 in a cell about twice as large, at one k-point. In gaps over 2 eV the levels moved by 0.3% of the gap on average, the relaxation energies by 1.5% of their mean and the barriers by 5% of theirs. In narrower gaps those were 1.3%, 7% and 27%, the last mostly in a few cases. Cross-sections typically moved under twofold, but at worst by over 10⁵ (in Ge). By the later, fuller set of those repeats, about one in nine distances between the minima, and one in seven Huang–Rhys factors, moved by 10% or more. Searching 26 crossings in all coordinates changed their barriers by about 20% of their mean, and lowered 5 by over 0.1 eV. In a small cell, VASP's HSE06 repeated 172 sums of the two relaxation energies to 0.3% of their mean in the wider gaps, and to 0.5% in the narrower. In one more it ended in another electronic state, and was 55% higher. A barrier that rests on an extended curve is rough. Searching 61 defects again, with three times the random moves, found a lower state at 7 of their 183 stable charges (4%).", "definitions": "Q is the mass-weighted distance along the straight line from the higher charge's minimum (x = 0) to the lower's (x = 1). A charge's relaxation energy is its energy at the other's structure above its own minimum. Its phonon energy is from the cell's curvature along Q about that minimum, and its Huang–Rhys factor counts the phonons in its relaxation. A barrier on the curves is the least classical energy at which the two states meet, with the carrier at its band's edge. Tunnelling or a crossing off the line can make a real activation energy far lower, and a repulsive centre's field adds to it. Marcus's is (released − λ)²/4λ, for the mean relaxation energy λ, where the two are within twofold. A capture is inverted if it releases more than the final charge's relaxation energy. Light's energies are vertical ones, between the level and that band's edge. They're given where they lie in the gap and both charges keep the carrier on the defect, and don't show that it glows. A width is at half height, for a Gaussian. It takes one vibration along the line for all those in the cell, and so is narrower than they would give wherever soft and stiff ones both take part. A cross-section is for direct capture by many phonons alone, into one final structure, and is the coefficient over √(3kT/m), with the density-of-states mass. It leaves out capture through excited or hydrogen-like states, other vibrations, Auger capture and light, so a real one can be far larger. The carrier is taken to be in its band, though many oxides trap holes by themselves. A host's atom between the sites, with an empty site beside it, has sometimes just swung aside by about 1 Å, with its bonds whole. A small v is a vacancy.", "notes_with_values_in_HSE06_unless_they_name_another_method": ["Some of these results are doubtful; see the notes after them."], "band_gap_eV": {"HSE06": 7.82, "DD-r²SCAN": 10.58, "HISS": 8.97, "r²SCAN": 6.61}, "level_above_valence_band_eV": {"HSE06": 5.36, "DD-r²SCAN": 7.41, "HISS": 6.25, "r²SCAN": 4.59}, "distance_between_the_minima_u½Å": {"HSE06": 8.02, "DD-r²SCAN": 8.05, "HISS": 8.05, "r²SCAN": 8.07}, "longest_move_of_an_atom_Å": {"HSE06": 0.59, "DD-r²SCAN": 0.55, "HISS": 0.55, "r²SCAN": 0.61}, "part_of_each_relaxation_energy_from_ions_beyond_the_cell_eV": 0.33, "states": [{"charge": 0, "net_spin_μB": 1, "structure_in_HSE06": "One Si lies between the sites, with 3 O at 1.60 to 1.66 Å. One Na lies between the sites, with 6 O at 2.12 to 2.75 Å. A 4-fold site of Si is empty, 1.11 Å from the Si and 2.26 Å from the Na. Those two atoms are 3.14 Å apart.", "relaxation_energy_eV": {"HSE06": 2.71, "DD-r²SCAN": 3.03, "HISS": 2.97, "r²SCAN": 2.56}, "phonon_energy_meV": {"HSE06": 21, "DD-r²SCAN": 21, "HISS": 21, "r²SCAN": 22}, "Huang_Rhys_factor": {"HSE06": 110.0, "DD-r²SCAN": 130.0, "HISS": 130.0, "r²SCAN": 110.0}}, {"charge": -1, "net_spin_μB": 0, "structure_in_HSE06": "One Si lies between the sites, with 3 O at 1.63 to 1.70 Å and 1 Si at 2.47 Å. One Na lies between the sites, with 6 O at 2.12 to 2.76 Å. A 4-fold site of Si is empty, 1.62 Å from the Si and 1.98 Å from the Na. Those two atoms are 3.23 Å apart.", "relaxation_energy_eV": {"HSE06": 2.37, "DD-r²SCAN": 2.46, "HISS": 2.53, "r²SCAN": 2.23}, "phonon_energy_meV": {"HSE06": 28, "DD-r²SCAN": 28, "HISS": 29, "r²SCAN": 28}, "Huang_Rhys_factor": {"HSE06": 74.0, "DD-r²SCAN": 78.0, "HISS": 79.0, "r²SCAN": 70.0}}], "electron_capture": {"reaction": "Na_i(0) + e⁻ → Na_i(-1)", "centre": "neutral", "energy_released_eV": {"HSE06": 2.47, "DD-r²SCAN": 3.17, "HISS": 2.72, "r²SCAN": 2.02}, "barrier_on_the_curves_eV": {"HSE06": 0.0, "HISS": 0.01, "r²SCAN": 0.02}, "Marcus's_barrier_eV": {"HSE06": 0.0, "DD-r²SCAN": 0.02, "HISS": 0.0, "r²SCAN": 0.01}, "emitted_light_eV": {"HSE06": 0.09, "DD-r²SCAN": 0.71, "HISS": 0.2}, "its_width_at_0_K_eV": {"DD-r²SCAN": 0.54}, "absorbed_light_that_frees_the_carrier_eV": {"HSE06": 5.17, "DD-r²SCAN": 6.19, "HISS": 5.69, "r²SCAN": 4.58}, "doubts_on_the_cross_section": "A value over 8.7e-14 cm² passes what s-wave scattering allows at 300 K, so it only shows that the capture is very fast.", "direct_multiphonon_cross_section_at_300_K_cm²": {"HSE06": 3.9e-13, "DD-r²SCAN": 1.8e-14, "HISS": 2.9e-13, "r²SCAN": 3.6e-13}, "its_range_among_the_hybrids_in_decades": 1.3, "in_HSE06": {"coupling_eV_per_u½Å": 0.064, "coupling_taken_at": "Na_i(-1)", "Sommerfeld_factor_at_300_K": 1.0, "coefficient_at_300_K_cm³_per_s": 6.5e-06, "cross_section_cm²": {"150 K": 5.7e-13, "450 K": 3e-13}, "its_activation_energy_near_300_K_eV": -0.02}}, "hole_capture": {"reaction": "Na_i(-1) + h⁺ → Na_i(0)", "centre": "attractive", "energy_released_eV": {"HSE06": 5.36, "DD-r²SCAN": 7.41, "HISS": 6.25, "r²SCAN": 4.59}, "barrier_rests_on_an_extended_curve_in": "HSE06, DD-r²SCAN and HISS", "barrier_on_the_curves_eV": {"HSE06": "1.4 to over 2.5, by where the extension begins", "DD-r²SCAN": "over 2.5"}, "Marcus's_barrier_eV": {"HSE06": 0.78, "DD-r²SCAN": 1.99, "HISS": 1.11, "r²SCAN": 0.5}, "emitted_light_eV": {"HSE06": 2.65, "DD-r²SCAN": 4.39, "HISS": 3.28, "r²SCAN": 2.03}, "its_width_at_0_K_eV": {"HSE06": 0.61, "DD-r²SCAN": 0.68, "HISS": 0.67, "r²SCAN": 0.57}, "absorbed_light_that_frees_the_carrier_eV": {"HSE06": 7.73, "DD-r²SCAN": 9.87, "HISS": 8.78}, "doubts_on_the_cross_section": "An attractive centre often captures much faster through its hydrogen-like states.", "direct_multiphonon_cross_section_at_300_K_cm²": {"DD-r²SCAN": "under 1e-24", "HISS": "under 1e-24", "r²SCAN": 6.9e-20}, "in_HSE06": {"coupling_eV_per_u½Å": 0.018, "coupling_taken_at": "Na_i(0)", "Sommerfeld_factor_at_300_K": 63.0}}, "agreement_between_methods": {"the_level_lies": {"in the gap's upper half": "HSE06, DD-r²SCAN, HISS and r²SCAN"}, "the_lower_barrier_on_the_curves_is": {"the electron's": "DD-r²SCAN, HISS and r²SCAN"}, "the_electron's_capture_is": {"inverted": "HSE06, DD-r²SCAN and HISS", "not inverted": "r²SCAN"}, "the_hole's_capture_is": {"inverted": "HSE06, DD-r²SCAN, HISS and r²SCAN"}, "range_of_λ_among_the_hybrids_as_percent_of_its_mean": 8}, "atoms_in_HSE06": {"orbital_that_takes_the_carrier": "By Löwdin's projections at x = 0.4 and one k-point, which can make like atoms differ, it has 57% on Si1 (mostly p), 7% on Si2 (mostly p), 6% on O1 (mostly p) and 5% on O3 (mostly p), and 1% on the half of the atoms that is furthest from the defect.", "bonds_and_near_distances_that_change_most_Å_from_0_to_-1": ["Si1–Si2 3.405 → 2.473", "O10–Na1 3.420 → 2.730", "O6–Na1 2.541 → 3.090", "O8–Na1 2.987 → 2.761", "Na1–O3 3.113 → 2.888", "O5–Na1 2.235 → 2.408"], "columns": "atom | place at x = 0, in Å from the defect's middle | move to x = 1, in Å | moments at x = 0 and 1, in μB | Bader charges likewise", "nearest_atoms": ["Si1 | 0.38 -1.32 -0.15 | -0.13 -0.45 -0.25 | 0.58 0.00 | 2.58 1.96", "Na1 | -0.58 1.67 -0.23 | 0.41 -0.23 -0.14 | 0.00 0.00 | 0.88 0.89", "O1 | -0.05 -1.83 1.30 | -0.17 0.00 -0.14 | 0.08 0.00 | -1.68 -1.68", "O2 | -0.81 -0.41 -0.86 | 0.02 -0.20 -0.22 | 0.06 0.00 | -1.69 -1.69", "O3 | 1.73 -0.42 -0.21 | -0.10 -0.41 -0.16 | 0.08 0.00 | -1.68 -1.68", "O4 | 0.01 0.94 1.67 | -0.09 0.08 0.03 | 0.00 0.00 | -1.62 -1.62", "O5 | -0.79 3.90 -0.30 | -0.04 -0.14 -0.03 | 0.00 0.00 | -1.68 -1.69", "O6 | -2.62 2.59 0.96 | -0.08 -0.04 0.03 | 0.00 0.00 | -1.68 -1.68", "O7 | -0.39 -3.14 -2.24 | -0.46 -0.22 -0.26 | 0.06 0.00 | -1.69 -1.69", "O8 | 2.00 2.56 0.98 | -0.01 -0.04 -0.01 | 0.00 0.00 | -1.68 -1.69", "O9 | 1.65 -4.20 -0.89 | 0.15 0.01 -0.01 | 0.03 0.00 | -1.69 -1.69", "Si2 | 0.18 -4.44 -1.49 | 0.01 0.41 0.10 | 0.03 0.00 | 3.35 3.16", "O10 | 2.24 1.32 -2.14 | -0.21 -0.09 0.14 | 0.00 0.00 | -1.68 -1.68", "O11 | -2.19 -3.59 -4.10 | -0.27 0.32 -0.42 | 0.00 0.00 | -1.68 -1.68"]}, "curves_in_HSE06": {"columns": "x | Q in u½Å | the cell's energy in eV above its own minimum, of Na_i(0) | of Na_i(-1). Brackets mark a point that the curve leaves out, as one charge's electrons are changing their state there or before it, and a dash one that wasn't obtained.", "points": ["-0.75 | -6.00 | 2.609 | 5.540", "-0.56 | -4.52 | 1.414 | 4.265", "-0.39 | -3.09 | 0.622 | 3.322", "-0.22 | -1.75 | 0.187 | 2.666", "0.00 | 0.00 | 0.000 | 2.042", "0.20 | 1.60 | 0.124 | 1.583", "0.40 | 3.21 | 0.441 | 1.122", "0.60 | 4.81 | 0.902 | 0.633", "0.80 | 6.41 | 1.523 | 0.198", "1.00 | 8.02 | 2.374 | 0.000", "1.18 | 9.44 | (3.300) | 0.230", "1.28 | 10.27 | (3.943) | 0.629", "1.40 | 11.23 | – | 1.438", "1.52 | 12.15 | – | 2.646"]}, "host_crystal": {"primitive_cell_Å": ["4.9192 0.0000 0.0000", "-2.4596 4.2602 0.0000", "0.0000 0.0000 5.4160"], "supercell_matrix": [[-2, 1, 0], [-2, -3, 0], [2, 1, 2]], "nearest_image_Å": 13, "means_over_directions_in_r²SCAN": {"optical_permittivity": 2.4, "static_permittivity": 4.5, "mean_longitudinal_optical_phonon_meV": 124}, "masses_of_one_band_and_valley_in_HSE06": {"electron": {"density_of_states": 0.49, "harmonic_mean": 0.49}, "hole": {"density_of_states": 4.2, "harmonic_mean": 3.0}}}, "notes_on_the_results": {"notes_with_values_in_HSE06_unless_they_name_another_method": ["This Na_i(0) lies 0.80 eV above the lowest that was found at that charge, and so is metastable. The level between the two charges' lowest states is at 6.16 eV from the valence band's edge.", "Na_i(0) is never the lowest charge (a negative U), by at least 0.62 eV: +1 and -1 are equal at 6.78 eV from the valence band's edge.", "In HSE06 the range of the hole's barrier includes an extension from a point at which two orbitals seem to mix, which tends to be too high.", "In r²SCAN the carrier moves to other atoms on the way to the valence band, and the curves follow it. Its first orbital might give a lower barrier.", "In r²SCAN an atom moves by over 0.6 Å, so one straight vibration describes the change only roughly.", "A level that involves a strongly relaxed state can depend on the cell. "]}, "run_times": ["HSE06 relaxation and search for lower electronic states in our DFT code, 4 runs (145 atoms): 19 to 27 s each on one H100.", "HSE06 in our DFT code: both charges' relaxations, the points of both curves, and the searches for lower electronic states (145 atoms): 190 s on one H100.", "HSE06 relaxation of the perfect supercell, and band edges in the primitive cell, in our DFT code (144 atoms): 15 s on one H200.", "HSE06 electron–phonon couplings with the band edges in our DFT code (145 atoms): 141 s on one H100.", "DD-r²SCAN in our DFT code: both charges' relaxations, the points of both curves, and the searches for lower electronic states (145 atoms): 178 s on one H100.", "DD-r²SCAN relaxation of the perfect supercell, and band edges in the primitive cell, in our DFT code (144 atoms): 14 s on one H200.", "HISS in our DFT code: both charges' relaxations, the points of both curves, and the searches for lower electronic states (145 atoms): 180 s on one H100.", "HISS relaxation of the perfect supercell, and band edges in the primitive cell, in our DFT code (144 atoms): 24 s on one H200.", "r²SCAN in our DFT code: both charges' relaxations, the points of both curves, and the searches for lower electronic states (145 atoms): 507 s on 32 vCPUs (AMD EPYC).", "r²SCAN relaxation of the perfect supercell, and band edges in the primitive cell, in our DFT code (144 atoms): 10 s on 32 vCPUs (AMD EPYC)."]}